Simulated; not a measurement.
{"formula": "Ag2ZnIn2S5", "space_group": "Cm", "property": "point defect", "of": {"defect": "Li on Zn's site"}, "method": {"name": "HSE06 supercell at one k-point, with the atoms held where r²SCAN left them after a search in PBEsol, and corrected for its size", "program": "VASP 6.6.1, with our DFT code for the band gap and the permittivities, and pydefect 0.10.1 for the correction", "known_error": "Only two deep acceptors' levels were checked, which were 0.06 and 0.13 eV deeper than measured."}, "notes": ["Charges from +1 to −1 were calculated, in a supercell of 50 atoms whose images lie 9.9 Å apart. There, at one mean-value k-point, away from Γ, VASP relaxed nine defect structures with PBEsol, and then, with r²SCAN, the best at each charge that the defect held. A relaxation stops, often at its first step in the second functional, once it is predicted to gain under 4 meV more in the first or 8 meV in the second, and that gain is counted. One that runs out of steps may have up to 50 meV left. The size correction (after Kumagai and Oba) uses a static permittivity of 9.2 to 10.2 by axis.", "Only the nearest neighbours are listed, so longer bonds may be left out.", "The remaining notes are on the crystal's structure and ground state.", "r²SCAN puts Cu's and Ag's filled d levels too high, so such a compound's gap is typically 0.6 to 1.1 eV too narrow, and can close."], "caution": "Some of these results are doubtful; see the notes after them.", "values": {"host_band_gap_eV": 1.24, "stable_charges": [0, -1], "transition_levels": [{"charges": "0/-1", "above_valence_band_eV": null, "below_conduction_band_eV": null}]}, "structure": {"cell": {"a": 20.972, "b": 3.984, "c": 5.849, "beta": 106.12}, "sites": [["Ag", "2a", 0, 0, 0], ["Ag", "2a", 0.2118, 0, 0.206], ["Zn", "2a", 0.4117, 0, 0.4127], ["In", "2a", 0.6032, 0, 0.6118], ["In", "2a", 0.8092, 0, 0.8003], ["S", "2a", 0.1066, 0, 0.8678], ["S", "2a", 0.3167, 0, 0.067], ["S", "2a", 0.5033, 0, 0.2746], ["S", "2a", 0.7061, 0, 0.4747], ["S", "2a", 0.903, 0, 0.6209]], "relaxed_in": "r²SCAN", "starting_structure": "a calculated one, made by putting other elements into a structure from the Materials Project or the Crystallography Open Database and relaxing it with the learned potential PET-OMat"}, "ground_state": {"method": "r²SCAN", "program": "our DFT code", "energy_above_hull_meV_per_atom": 21, "magnetic_order": "none"}, "notes_on_the_results": {"notes": ["VASP then ran HSE06 on three of the defect's structures and on the perfect cell, with the atoms held. Those are the states that were stable in r²SCAN or might become so, and the hybrid hasn't tested any other charge. The valence-band top is the perfect cell's highest level, moved by r²SCAN's step from its k-point to the true top, and the gap of 1.2 eV is HSE06's by our DFT code.", "A carrier is widely spread in the hybrid. In so small a cell its exchange with itself and the size correction then make its level too deep, so that isn't settled. In our tests such acceptors came out 0.15 to 0.35 eV deeper than measured.", "As the Fermi level rises through the gap, the defect's charge goes from 0 to −1. (0/−1) isn't settled, and came out 0.32 eV above the valence-band top and 0.93 eV below the conduction-band bottom. No positive state was found to be stable in the gap (though the crossing (+1/0) lies only 0.29 eV inside the valence band).", "Counting from the valence-band top, the study from r²SCAN's energies, in the same gap, has (0/−1) at 0.12 eV.", "At a charge of −1, it has 4 S at 2.34 to 2.48 Å, where Zn had 4 S at 2.28 to 2.41 Å. At a charge of 0, with one unpaired electron and 76% of the atoms' spin on five S and two Ag, it has 4 S at 2.37 to 2.48 Å, where Zn had 4 S at 2.28 to 2.41 Å.", "At a charge of 0 a carrier has a wide orbital, which in so small a cell gains up to 0.11 eV too much by exchange with itself, so it may be bound that much less."]}, "run_times": {"this_property": ["Our DFT code, r²SCAN single point (10 atoms, 40 k-points): 11 s on 4 vCPUs (Intel Xeon Platinum 8259CL).", "Our DFT code, HSE06 single point (10 atoms, 100 k-points): 4.2 min on 16 vCPUs (AMD EPYC).", "Our DFT code, r²SCAN single point with band energies (10 atoms, 100 k-points, bands at 4 k-points): 17 s on 4 vCPUs (AMD EPYC).", "Our DFT code, r²SCAN DFPT Γ-point phonons, permittivity and Born charges with their ground state (10 atoms, 160 k-points, further k-points of its own for the field's response): 12 min on 4 vCPUs (Intel Xeon Platinum 8124M).", "pydefect, finite-size charge corrections, 11 runs: 2 to 3 s each on 4 vCPUs, summing to 27 s.", "Its runs, timed or not, include those on the perfect crystal, and the semilocal search for the defect's structures."]}}